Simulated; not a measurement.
{"formula": "K6Fe3Br14", "space_group": "P1", "property": "orbital make-up of the electronic states", "method": {"name": "r²SCAN+U+rVV10 (U = 2.5 eV on Fe), with Löwdin's projections of the states", "program": "our DFT code", "known_error": "In our tests on eleven compounds of Cr to Ni, VASP's U, which acts on other orbitals than our DFT code's, gave the d states 1 to 9 points more of the valence edge, in one made the lowest empty state another band's, and moved the d states' centre up by up to 0.4 eV and the anion's p down by up to 0.6 in the five where those were compared, while another choice of orbitals often changes a share by 10 to 60% of itself."}, "notes": ["Our DFT code projects the states on free atoms' orbitals, made orthogonal by Löwdin's method, and our own script averages over energy, so counts and shares are approximate.", "A shell's centre is the mean energy of the middle 80% of its filled states, over all its element's atoms, and its marks are the means around their 10% and 90% points. Its count includes its share of the bonds, so a formally empty shell has one too.", "Energies are from the valence-band top, and states are counted down to −12 eV, or −17 for K 3p and Br 4p. A shell may have gaps between its marks, so its centre is a mean and needn't be a level. Weight in a distant band can pull a mark far out, and the centre too.", "The U lowers the filled states of the shell that it acts on and raises the empty ones, so these figures depend on its size.", "The shares of the highest filled and the lowest empty state are means over any states that are degenerate with them. Those within 0.3 eV can differ, since a flatter band nearby can outweigh that state.", "The rest of the states lies in shells that aren't named, such as most elements' outer s, or in no orbital, as between the atoms. Most metals' empty p shells aren't projected on, so their neighbours' counts and shares take in part of that weight.", "These states are calculated without spin–orbit coupling, which would split Br 4p.", "The remaining notes are on the crystal's structure and ground state.", "The crystal's structure is within 0.1 Å of space group P3.", "In our tests on five chlorides and bromides, the gap in r²SCAN with a U was up to 1.5 eV too narrow.", "r²SCAN+U+rVV10 can choose the wrong magnetic order, or give one to a crystal that really has none.", "With a U, an order of the d orbitals can distort a crystal far more than it really does."], "caution": "The crystal's structure or ground state is in some doubt; see the notes after the results.", "values": {"filled_shells": {"K 3p": {"electrons_per_atom": 6.0, "centre_eV": -12.67, "lower_mark_eV": -12.8, "upper_mark_eV": -12.5}, "Fe 3d": {"electrons_per_atom": 6.0, "centre_eV": -5.57, "lower_mark_eV": -7.4, "upper_mark_eV": -1.7}, "Br 4p": {"electrons_per_atom": 5.6, "centre_eV": -2.13, "lower_mark_eV": -3.7, "upper_mark_eV": -1.0}}, "shares_within_0.3_eV_of_the_valence_band_top_percent": {"Fe 3d": 70, "Br 4p": 28, "the rest": 1}, "shares_within_0.3_eV_of_the_conduction_band_bottom_percent": {"Fe 3d": 77, "Br 4p": 20, "the rest": 3}, "shares_of_the_highest_filled_state_percent": {"Fe 3d": 68, "Br 4p": 31, "the rest": 1}, "shares_of_the_lowest_empty_state_percent": {"Fe 3d": 68, "Br 4p": 29, "the rest": 3}, "other_spins_edge_below_the_valence_band_top_eV": 0.77, "other_spins_edge_above_the_conduction_band_bottom_eV": 2.05, "top_and_bottom_have_opposite_spins": true}, "structure": {"cell": {"a": 6.586, "b": 11.348, "c": 11.359, "alpha": 119.87, "beta": 90.1, "gamma": 90.17}, "sites": [["K", "1a", 0, 0, 0], ["K", "1a", 0.0001, 0.0752, 0.5984], ["K", "1a", 0.0149, 0.6, 0.5239], ["K", "1a", 0.5418, 0.3633, 0.1518], ["K", "1a", 0.5418, 0.4453, 0.7347], ["K", "1a", 0.5419, 0.8636, 0.2363], ["Fe", "1a", 0.1079, 0.5582, 0.0402], ["Fe", "1a", 0.2337, 0.2236, 0.3735], ["Fe", "1a", 0.5887, 0.8915, 0.707], ["Br", "1a", 0.0127, 0.0067, 0.2884], ["Br", "1a", 0.0149, 0.3099, 0.2424], ["Br", "1a", 0.0154, 0.3559, 0.59], ["Br", "1a", 0.2182, 0.897, 0.7111], ["Br", "1a", 0.2278, 0.335, 0.9066], ["Br", "1a", 0.2311, 0.6464, 0.2632], ["Br", "1a", 0.232, 0.6924, 0.9512], ["Br", "1a", 0.452, 0.0913, 0.1579], ["Br", "1a", 0.4521, 0.1397, 0.5066], ["Br", "1a", 0.4568, 0.438, 0.4564], ["Br", "1a", 0.7103, 0.1282, 0.8496], ["Br", "1a", 0.715, 0.7946, 0.4717], ["Br", "1a", 0.7166, 0.7459, 0.7957], ["Br", "1a", 0.7478, 0.559, 0.0407]], "relaxed_in": "r²SCAN+U+rVV10 (U = 2.5 eV on Fe)", "starting_structure": "a calculated one from the Alexandria database"}, "ground_state": {"method": "r²SCAN+U+rVV10", "program": "our DFT code", "energy_above_hull_meV_per_atom": 7, "magnetic_order": "ferrimagnetic", "kind_of_order_is_decided_in_this_method": false}, "notes_on_the_results": {"notes": ["The highest energy at which K 3p holds most of the states is −12.40 eV, and the next band begins 4.95 eV above that.", "The remaining notes are on the crystal's structure and ground state.", "The crystal's relaxation began in space group P3 with 23 atoms in the primitive cell, and didn't keep that symmetry.", "The magnetic order is undecided, since the lowest states are too close to rank with confidence.", "The electrons with a U may settle in several states, and this is the lowest that a search found in this cell."]}, "run_times": {"this_property": ["Our DFT code, r²SCAN+U+rVV10 single point with density of states (23 atoms, 45 k-points, 324-point k-mesh for the density of states, spin-polarised): 12 min on 16 vCPUs (Intel Xeon)."]}}